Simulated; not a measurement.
{"formula": "Ba2Cu2Te2S", "space_group": "C2/m", "property": "phonon spectrum", "method": {"name": "harmonic phonons by finite displacements in r²SCAN+rVV10", "program": "The DFT code for the forces and phonopy 4.13 for the interpolation, with our own scripts for the force constants and sums", "known_error": "In our tests of r²SCAN on insulators without moments, the highest optical frequency at Γ, without any longitudinal shift, was typically 1.3% from the measured one (91 crystals) and the entropy at 298 K 1.2% (62), with nine in ten within about 6 and 4%, but one soft polar mode was 30% too low."}, "notes": ["The force constants are from frozen waves at 6 distinct wavevectors, on a superlattice that is at least 8 Å across.", "The LO–TO splitting is from Born charges and ε∞ found by perturbation theory with r²SCAN.", "The optical frequencies at Γ are without the shift of the longitudinal modes.", "On a superlattice under 10 Å across the displacements may be off by 5% or more, since it has few of the long waves on which they rest.", "The sums over the modes are given whether or not the crystal survives to each temperature, and leave out anharmonicity and thermal expansion.", "An instability between the calculated wavevectors could be missed, as could a weak one to a uniform strain.", "The Debye temperature is that of a Debye spectrum with the same mean frequency, and can lie far from the usual one, which rests on the sound waves.", "The dispersion's lines are in the reciprocal axes of the conventional cell, and run from Γ up to the wave that doubles the primitive cell. A point with * is interpolated, which is least sure for the lowest branches, and can make a real mode imaginary. At ζ = 0 the longitudinal modes have their shift for that direction. On a superlattice under 10 Å across, a low mode with * can be off by half or more, as one was in our test of HfVGe.", "Wavevectors q are in the reciprocal axes of the conventional cell.", "The values leave out spin–orbit coupling.", "The remaining notes are on the crystal's structure and ground state.", "r²SCAN+rVV10 puts Cu's and Ag's filled d levels too high, so such a compound's gap is typically 0.6 to 1.1 eV too narrow, and can close.", "With spin–orbit coupling a gap in r²SCAN+rVV10 is usually too narrow, so it needn't be nearer the real one than the gap without."], "structure": {"cell": {"a": 12.749, "b": 4.339, "c": 8.032, "beta": 121.05}, "sites": [["Ba", "4i", 0.4572, 0, 0.7068], ["Cu", "4i", 0.2044, 0, 0.0657], ["Te", "4i", 0.1868, 0, 0.7189], ["S", "2a", 0, 0, 0]], "relaxed_in": "r²SCAN+rVV10", "starting_structure": "a calculated one from the Alexandria database"}, "values": {"has_imaginary_modes": false, "highest_frequency_cm-1": 278, "optical_frequencies_at_gamma_cm-1": [37, 55, 64, 68, 77, 80, 85, 97, 106, 114, 119, 123, 124, 130, 136, 217, 226, 260], "highest_longitudinal_frequency_at_gamma_cm-1": 278, "frequencies_at_zone_boundary_cm-1": {"q = (1, 0, 0)": [22, 41, 50, 52, 55, 56, 66, 78, 79, 99, 103, 109, 110, 113, 124, 129, 131, 138, 218, 227, 263], "q = (1, 0, 1/2)": [27, 45, 49, 49, 50, 56, 84, 85, 85, 94, 96, 100, 113, 115, 120, 122, 131, 139, 217, 225, 274], "q = (0, 0, 1/2)": [32, 35, 35, 44, 56, 57, 62, 79, 79, 80, 103, 108, 112, 112, 120, 126, 138, 146, 218, 237, 261], "q = (1/2, 1/2, 1/2)": [36, 51, 52, 66, 71, 72, 76, 80, 93, 96, 98, 108, 110, 114, 132, 133, 135, 137, 213, 235, 257], "q = (1/2, 1/2, 0)": [41, 48, 55, 64, 69, 76, 79, 83, 85, 85, 99, 104, 112, 120, 132, 134, 136, 140, 212, 236, 258]}, "dispersion_cm-1": {"(ζ, 0, 0)": {"ζ = 0": [0, 0, 0, 37, 55, 64, 68, 77, 83, 85, 97, 114, 119, 123, 124, 128, 135, 136, 217, 229, 269], "ζ = 1/4*": [14, 15, 30, 35, 56, 63, 67, 76, 77, 91, 97, 114, 119, 122, 124, 128, 135, 136, 217, 229, 268], "ζ = 1/2*": [25, 27, 34, 57, 59, 59, 65, 68, 77, 90, 100, 114, 117, 122, 124, 125, 134, 136, 218, 228, 266], "ζ = 3/4*": [24, 37, 43, 54, 59, 60, 62, 78, 81, 85, 104, 113, 113, 115, 124, 127, 133, 137, 218, 227, 264], "ζ = 1": [22, 41, 50, 52, 55, 56, 66, 78, 79, 99, 103, 109, 110, 113, 124, 129, 131, 138, 218, 227, 263]}, "(0, ζ, 0)": {"ζ = 0": [0, 0, 0, 37, 55, 64, 71, 77, 80, 85, 97, 106, 119, 123, 124, 130, 132, 136, 226, 240, 260], "ζ = 1/4*": [31, 41, 53, 54, 59, 63, 76, 77, 84, 89, 100, 103, 106, 118, 130, 131, 136, 141, 219, 239, 259], "ζ = 1/2*": [38, 52, 59, 60, 69, 78, 79, 80, 84, 84, 102, 106, 109, 119, 132, 133, 136, 140, 212, 236, 258], "ζ = 3/4*": [37, 44, 53, 57, 67, 67, 77, 85, 86, 95, 101, 106, 106, 119, 124, 131, 131, 136, 218, 230, 260], "ζ = 1": [22, 41, 50, 52, 55, 56, 66, 78, 79, 99, 103, 109, 110, 113, 124, 129, 131, 138, 218, 227, 263]}, "(0, 0, ζ)": {"ζ = 0": [0, 0, 0, 37, 55, 68, 69, 77, 85, 89, 97, 107, 114, 119, 123, 124, 136, 143, 217, 242, 262], "ζ = 1/8*": [11, 12, 19, 37, 54, 66, 69, 77, 83, 87, 100, 107, 114, 119, 122, 125, 137, 143, 217, 242, 262], "ζ = 1/4*": [21, 23, 36, 38, 50, 62, 66, 78, 79, 85, 104, 107, 113, 116, 121, 125, 138, 144, 217, 240, 261], "ζ = 3/8*": [29, 30, 38, 43, 55, 58, 60, 78, 79, 83, 104, 107, 113, 113, 120, 126, 138, 145, 218, 238, 261], "ζ = 1/2": [32, 35, 35, 44, 56, 57, 62, 79, 79, 80, 103, 108, 112, 112, 120, 126, 138, 146, 218, 237, 261]}}, "density_of_states": {"bin_width_cm-1": 20, "percent_of_modes": [0, 6, 14, 16, 14, 17, 18, 1, 0, 0, 3, 6, 3, 2]}, "mean_frequency_cm-1": 110, "mean_frequency_by_element_cm-1": {"Ba": 84, "Cu": 92, "Te": 99, "S": 221}, "debye_temperature_of_the_mean_frequency_K": 211, "widest_gap_cm-1": 66, "branch_groups": [{"branches": 18, "range_cm-1": [0, 146], "kinetic_energy_percent": {"Te": 33, "Cu": 33, "Ba": 32}}, {"branches": 2, "range_cm-1": [212, 242], "kinetic_energy_percent": {"S": 90}}, {"branches": 1, "range_cm-1": [257, 278], "kinetic_energy_percent": {"S": 92}}], "zero_point_energy_meV_per_atom": 20.5, "vibrational_free_energy_meV_per_atom": {"50 K": 19, "100 K": 12, "200 K": -18, "298 K": -58, "600 K": -228, "1000 K": -513}, "vibrational_entropy_J_per_K_mol_atoms": {"50 K": 8.3, "100 K": 19.9, "200 K": 35.1, "298 K": 44.6, "600 K": 61.8, "1000 K": 74.5}, "isochoric_heat_capacity_J_per_K_mol_atoms": {"50 K": 13.0, "100 K": 19.9, "200 K": 23.4, "298 K": 24.2, "600 K": 24.8, "1000 K": 24.9}, "isochoric_specific_heat_at_298_K_J_per_g_K": 0.246, "mean_on_site_force_constant_N_per_m": {"Ba": 67, "Cu": 37, "Te": 83, "S": 98}, "rms_displacement_along_one_axis_at_298_K_Å": {"Ba": 0.112, "Cu": 0.16, "Te": 0.111, "S": 0.109}, "rms_displacement_along_one_axis_at_0_K_Å": {"Ba": 0.041, "Cu": 0.059, "Te": 0.041, "S": 0.054}, "rms_displacement_by_axis_at_298_K_Å": {"Ba": {"a": 0.113, "b": 0.105, "c": 0.106}, "Cu": {"a": 0.157, "b": 0.175, "c": 0.164}, "Te": {"a": 0.101, "b": 0.116, "c": 0.114}, "S": {"a": 0.106, "b": 0.105, "c": 0.108}}}, "ground_state": {"method": "r²SCAN+rVV10", "program": "dft", "energy_above_hull_meV_per_atom": 31, "magnetic_order": "none"}, "notes_on_the_results": {"notes": ["The zone's boundary is listed only where a wave doubles the cell. The softest mode there has 46% of its kinetic energy on Cu, 42% on Te and 11% on Ba, and moves the atoms mostly along b. Cu moves furthest."]}, "run_times": {"this_property": ["r²SCAN+rVV10 single point, 17 runs (7 atoms, 128 k-points): 18 to 22 s each on 4 vCPUs (AMD EPYC), summing to 5.5 min.", "r²SCAN+rVV10 single point, 48 runs (14 atoms, 64 k-points): 10 to 19 s each on 16 vCPUs, summing to 12 min.", "r²SCAN DFPT permittivity and Born charges with their ground state (7 atoms, 135 k-points, further k-points of its own for the field's response): 47 s on 16 vCPUs (AMD EPYC).", "phonopy, phonon spectrum and thermal properties from given force constants (7 atoms): 3 s on 4 vCPUs (AMD EPYC).", "phonopy, phonon density of states from given force constants (7 atoms): 2 s on 4 vCPUs (AMD EPYC).", "phonopy, phonon dispersion from given force constants (7 atoms): 2 s on 4 vCPUs (AMD EPYC).", "Together these used 3.7 vCPU-hours."]}}